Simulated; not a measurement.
{"material": "amorphous SiO₂/largely crystalline HfO₂ with an oxide layer of 50% Ce and 50% Yb, at 3.6×10¹⁴ cations/cm²", "family": "thinner and thicker dipole layers between amorphous silica and largely crystalline hafnia", "design": {"dopant": "Ce", "codopant": "Yb", "share": 50, "cations": 4}, "added_cations_1e14_per_cm2": {"Ce": 1.81, "Yb": 1.81}, "method": "Learned potentials made this structure. NEP89 quenched the two films, and PET-MAD relaxed them, and then, with every mass set to 25 u, melted the middle of the stack at 5000 K, held it at 3200 K for 4.5 ps, cooled it to 1400 K in 9 ps and then to 100 K, and relaxed it. r²SCAN in VASP at 420 eV (PAW, Γ point, dipole correction) then relaxed it for up to 12 steps, towards 0.12 eV/Å. Atoms tagged 0 stayed where the potentials put them, and those tagged 2 moved as one body. A threshold shift is the vacuum step of a blank, which is the same stack with a layer of HfO₂, less this stack's. The learned potential is poor for open 4f shells, so it melted Lu in place of Yb, and only the DFT relaxation tells the two apart. There Yb is trivalent, with its 4f electrons held in the core, so their levels are left out of the gap. Our DFT code has no PAW file of Eu, Gd or Yb with 4f in the core, so VASP calculated these cells. The undoped ones are our DFT code's. The blank's layer has as many cations as this one. What HSE06 adds to the blank is taken from a blank with eight. No cell was tested for whether bonds still join the silica to the hafnia.", "check_against_measurements": "At this dose the method failed its check. With La, Al and Y, mean shifts from the blank were 0.165 V off, where predicting no shift gives 0.166, though the three came out in the measured order. From the stack with no layer, which wasn't the check's zero, they were 0.05 V off. The measured values were interpolated or scaled from other doses, and the other elements and quantities are unchecked at this one. No measured shift was compared for Ce. No measured shift was compared for Yb.", "limits": "There is no silicon channel, gate metal or fixed charge, and the layer was put at the interface by hand. The potentials have no explicit long-range electrostatics. PET-MAD's energies favour large dipoles more than r²SCAN's do, so it probably exaggerates differences between layers. The slab's free faces can set its gap. The melt's height is fixed by an assumed volume for each oxide, which the added thickness mostly repeats.", "note": "This is one small glass. Its step scatters from glass to glass by 0.6 to 1.2 V, depending on the layer, so only the mean of many is a prediction. A state's shares are of its weight inside VASP's PAW spheres, and another division would give other shares.", "zero_of_the_shifts": "The blank only adds HfO₂ to HfO₂, which should shift nothing, yet its vacuum step lies 0.21 ± 0.05 V from that of the stack with no layer, for an unknown cause. So the zero of these shifts is unsure by about that much, and those from the blank were mostly more negative than the measured ones.", "threshold_shift_of_all_cells_V": {"mean": -0.228, "standard_error": 0.074, "cells": 122, "mean_from_the_stack_with_no_layer": -0.015}, "r2SCAN": {"vacuum_step_hafnia_less_silica_eV": -0.637, "slab_gap_eV": 1.283, "highest_filled_state_shares": {"O": 0.95, "Si": 0.0, "Hf": 0.04, "Ce": 0.0, "Yb": 0.01}, "lowest_empty_state_shares": {"O": 0.02, "Si": 0.0, "Hf": 0.0, "Ce": 0.98, "Yb": 0.0}, "threshold_shift_V": -0.751, "largest_force_left_eV_per_angstrom": 0.175, "dopants": {"Ce": {"effective_coordination_number": 5.85, "oxygen_bond_angstrom": 2.289, "share_of_its_oxygens_on_Si": 0.27, "share_of_its_oxygens_on_Hf": 0.91}, "Yb": {"effective_coordination_number": 4.16, "oxygen_bond_angstrom": 2.133, "share_of_its_oxygens_on_Si": 0.86, "share_of_its_oxygens_on_Hf": 0.14}}, "Si_O_Si_bridges": 42, "oxygens_on_one_Si": 12, "O_O_bonds": 0}, "structure_from_the_learned_potentials": {"cell_angstrom": [10.5, 10.5, 28.0], "elements": "O O Si O Si O O O O O Si Si O O O O O O O Si O O Si O O O O O Si O O O O Si O Si O Si O O Si O O O Si O O O Si O Si Si Si Si Si O O O O O O O O O Si Si Si Si O Si O Si O O O Hf O O O O O O O Hf Hf O O O O O Hf Hf O O O O O O Hf Hf O O Hf O Hf O O Hf Hf O Hf Hf O O Hf O Hf O O Hf O O O O O O Hf O Hf O O Hf O O O Hf O Hf Hf O O Hf Hf O Ce O Yb Ce Yb O O O O O O", "tags": "11101100100001111100010011001010101110101001101101000000001100000111111121221212111222211121221111211111122112211222122221212222112211121122211211111111111", "positions_angstrom": [[9.659, 2.262, 13.624], [10.12, 3.814, 9.212], [1.221, 0.696, 9.4], [2.556, 7.418, 8.841], [9.13, 8.765, 15.019], [6.356, 6.986, 12.194], [2.048, 0.667, 8.014], [3.734, 3.728, 6.081], [1.327, 9.658, 9.923], [0.396, 8.59, 7.797], [4.088, 7.032, 8.491], [5.14, 9.681, 6.962], [4.251, 5.845, 7.404], [10.436, 5.144, 11.839], [6.411, 1.715, 11.028], [2.19, 6.494, 12.156], [0.434, 7.268, 10.222], [9.304, 2.908, 16.938], [7.866, 5.01, 7.692], [4.957, 4.532, 6.765], [5.914, 10.472, 8.164], [8.034, 10.465, 9.847], [1.022, 4.642, 8.655], [4.654, 8.32, 7.701], [8.04, 0.443, 12.602], [6.307, 8.765, 10.208], [7.579, 8.41, 7.992], [7.849, 2.363, 8.431], [6.718, 7.54, 13.713], [9.134, 9.117, 5.92], [1.377, 5.882, 14.638], [1.551, 3.405, 7.743], [6.884, 4.123, 10.113], [1.189, 8.236, 9.145], [5.578, 8.674, 14.006], [1.028, 6.037, 11.128], [4.248, 8.488, 11.758], [7.139, 3.821, 8.511], [3.036, 8.071, 14.049], [9.204, 5.132, 5.549], [2.575, 6.557, 13.731], [6.347, 9.361, 5.887], [3.873, 10.435, 6.289], [1.795, 5.083, 9.963], [7.823, 0.97, 11.119], [7.524, 7.031, 5.806], [6.547, 3.79, 12.774], [10.272, 1.153, 8.772], [2.306, 0.413, 6.431], [1.608, 1.641, 10.68], [7.704, 5.474, 6.143], [7.001, 9.549, 8.987], [0.225, 5.644, 5.936], [2.143, 3.384, 6.201], [7.676, 8.526, 6.367], [5.615, 3.677, 7.982], [6.231, 4.824, 5.737], [2.024, 1.841, 5.697], [4.856, 6.688, 9.878], [9.007, 2.114, 10.79], [0.423, 7.21, 5.48], [0.58, 5.734, 7.53], [1.295, 9.807, 5.765], [1.266, 4.502, 5.372], [0.193, 8.676, 6.205], [5.45, 7.691, 11.029], [6.033, 3.307, 11.287], [9.335, 2.379, 9.181], [4.436, 3.25, 11.344], [8.65, 1.085, 14.015], [3.753, 0.096, 13.285], [4.139, 9.047, 13.303], [9.183, 6.903, 20.794], [10.481, 7.955, 15.283], [7.433, 9.656, 22.567], [5.686, 8.367, 22.187], [8.193, 8.19, 13.813], [2.187, 4.383, 20.604], [2.357, 7.952, 16.927], [3.937, 1.973, 22.626], [3.905, 8.253, 18.885], [9.456, 10.3, 14.633], [7.482, 3.027, 18.692], [9.189, 3.124, 22.192], [0.435, 0.539, 21.093], [5.691, 4.375, 20.607], [0.439, 1.973, 22.62], [3.924, 0.244, 18.873], [0.459, 0.222, 19.007], [5.601, 5.458, 16.958], [9.184, 8.368, 22.186], [9.068, 9.397, 18.467], [3.93, 9.657, 22.561], [7.434, 7.215, 22.614], [6.759, 6.332, 14.828], [3.918, 3.022, 18.457], [0.492, 2.977, 18.849], [7.393, 0.273, 18.937], [7.435, 5.784, 21.087], [7.536, 1.614, 17.154], [4.058, 2.926, 14.91], [2.044, 0.31, 16.977], [5.672, 9.434, 18.495], [0.527, 5.525, 18.817], [2.138, 9.39, 18.441], [3.932, 7.217, 22.613], [3.935, 4.412, 22.559], [2.161, 4.154, 18.502], [0.378, 1.58, 17.42], [0.43, 9.658, 22.558], [3.933, 5.786, 21.087], [7.296, 6.84, 17.15], [5.784, 0.306, 16.963], [7.439, 1.971, 22.628], [3.936, 0.539, 21.099], [0.437, 4.414, 22.555], [2.355, 4.044, 14.959], [5.689, 9.626, 20.609], [2.186, 6.905, 20.789], [5.689, 3.121, 22.194], [2.188, 1.653, 20.805], [1.873, 3.088, 13.273], [5.685, 6.899, 20.797], [9.19, 5.849, 16.973], [2.182, 9.629, 20.603], [9.187, 4.378, 20.604], [2.188, 3.125, 22.19], [5.688, 1.65, 20.812], [3.961, 6.846, 17.452], [9.235, 0.406, 17.154], [9.186, 1.654, 20.808], [7.436, 0.536, 21.1], [0.242, 8.261, 18.197], [5.916, 2.927, 16.738], [1.844, 2.905, 16.605], [2.184, 8.369, 22.183], [2.396, 5.386, 16.875], [5.739, 4.099, 18.484], [0.434, 5.788, 21.082], [7.44, 4.412, 22.562], [9.179, 9.628, 20.607], [9.225, 4.301, 18.421], [0.629, 6.8, 16.742], [0.435, 7.218, 22.609], [5.868, 4.204, 14.719], [7.426, 8.182, 18.73], [0.105, 3.108, 12.042], [3.989, 1.494, 16.852], [3.213, 1.833, 12.195], [3.927, 5.511, 18.996], [8.325, 8.553, 16.452], [7.534, 1.623, 15.062], [5.562, 8.001, 16.986], [7.402, 5.536, 18.86], [3.757, 5.459, 14.176]]}, "structure_after_r2SCAN": {"cell_angstrom": [10.5, 10.5, 28.0], "elements": "O O Si O Si O O O O O Si Si O O O O O O O Si O O Si O O O O O Si O O O O Si O Si O Si O O Si O O O Si O O O Si O Si Si Si Si Si O O O O O O O O O Si Si Si Si O Si O Si O O O Hf O O O O O O O Hf Hf O O O O O Hf Hf O O O O O O Hf Hf O O Hf O Hf O O Hf Hf O Hf Hf O O Hf O Hf O O Hf O O O O O O Hf O Hf O O Hf O O O Hf O Hf Hf O O Hf Hf O Ce O Yb Ce Yb O O O O O O", "tags": "11101100100001111100010011001010101110101001101101000000001100000111111121221212111222211121221111211111122112211222122221212222112211121122211211111111111", "positions_angstrom": [[9.713, 2.205, 13.464], [10.132, 3.802, 9.227], [1.241, 0.696, 9.406], [2.556, 7.418, 8.841], [9.238, 8.71, 14.764], [6.338, 6.929, 12.115], [2.048, 0.667, 8.014], [3.734, 3.728, 6.081], [1.339, 9.658, 9.926], [0.396, 8.59, 7.797], [4.088, 7.032, 8.491], [5.14, 9.681, 6.962], [4.251, 5.845, 7.404], [10.434, 5.209, 11.857], [6.397, 1.71, 10.972], [2.233, 6.597, 12.042], [0.394, 7.272, 10.184], [9.321, 2.83, 16.641], [7.866, 5.01, 7.692], [4.957, 4.532, 6.765], [5.914, 10.472, 8.164], [8.057, 10.482, 9.773], [1.022, 4.642, 8.655], [4.654, 8.32, 7.701], [8.072, 0.351, 12.475], [6.343, 8.775, 10.219], [7.579, 8.41, 7.992], [7.849, 2.363, 8.431], [6.803, 7.565, 13.561], [9.134, 9.117, 5.92], [1.431, 5.87, 14.45], [1.551, 3.405, 7.743], [6.916, 4.149, 10.097], [1.189, 8.236, 9.145], [5.696, 8.727, 13.878], [1.016, 6.079, 11.11], [4.276, 8.551, 11.7], [7.139, 3.821, 8.511], [3.143, 8.083, 13.999], [9.204, 5.132, 5.549], [2.638, 6.599, 13.608], [6.347, 9.361, 5.887], [3.873, 10.435, 6.289], [1.777, 5.082, 9.973], [7.819, 0.964, 11.043], [7.524, 7.031, 5.806], [6.734, 3.747, 12.709], [10.287, 1.148, 8.776], [2.306, 0.413, 6.431], [1.655, 1.668, 10.652], [7.704, 5.474, 6.143], [7.001, 9.549, 8.987], [0.225, 5.644, 5.936], [2.143, 3.384, 6.201], [7.676, 8.526, 6.367], [5.615, 3.677, 7.982], [6.231, 4.824, 5.737], [2.024, 1.841, 5.697], [4.866, 6.687, 9.86], [8.982, 2.125, 10.751], [0.423, 7.21, 5.48], [0.58, 5.734, 7.53], [1.295, 9.807, 5.765], [1.266, 4.502, 5.372], [0.193, 8.676, 6.205], [5.452, 7.698, 10.988], [6.097, 3.317, 11.26], [9.339, 2.37, 9.153], [4.505, 3.352, 11.387], [8.744, 0.996, 13.841], [3.82, 0.131, 13.324], [4.218, 9.083, 13.254], [9.211, 6.806, 20.452], [10.558, 7.866, 15.034], [7.462, 9.559, 22.226], [5.714, 8.27, 21.846], [8.29, 8.181, 13.544], [2.216, 4.286, 20.263], [2.374, 7.851, 16.683], [3.965, 1.876, 22.285], [3.941, 8.176, 18.591], [9.626, 10.24, 14.411], [7.494, 2.948, 18.388], [9.218, 3.027, 21.85], [0.463, 0.442, 20.752], [5.719, 4.278, 20.266], [0.467, 1.876, 22.279], [3.937, 0.153, 18.522], [0.505, 0.145, 18.678], [5.619, 5.373, 16.653], [9.212, 8.271, 21.845], [9.095, 9.311, 18.162], [3.959, 9.56, 22.22], [7.463, 7.118, 22.273], [6.852, 6.37, 14.677], [3.941, 2.932, 18.089], [0.515, 2.886, 18.529], [7.413, 0.181, 18.623], [7.463, 5.687, 20.746], [7.554, 1.516, 16.885], [4.063, 2.889, 14.576], [2.061, 0.229, 16.652], [5.698, 9.349, 18.184], [0.555, 5.432, 18.488], [2.168, 9.32, 18.13], [3.96, 7.12, 22.272], [3.963, 4.316, 22.218], [2.186, 4.037, 18.204], [0.398, 1.496, 17.104], [0.459, 9.562, 22.217], [3.962, 5.689, 20.746], [7.345, 6.781, 16.869], [5.804, 0.233, 16.673], [7.467, 1.874, 22.287], [3.964, 0.442, 20.758], [0.465, 4.317, 22.214], [2.393, 4.051, 14.771], [5.717, 9.529, 20.268], [2.214, 6.809, 20.448], [5.718, 3.024, 21.853], [2.216, 1.556, 20.464], [1.861, 3.146, 13.107], [5.713, 6.803, 20.456], [9.212, 5.767, 16.682], [2.211, 9.532, 20.262], [9.216, 4.281, 20.263], [2.216, 3.028, 21.848], [5.716, 1.553, 20.471], [3.989, 6.777, 17.175], [9.256, 0.341, 16.886], [9.214, 1.557, 20.466], [7.465, 0.439, 20.759], [0.262, 8.187, 17.918], [5.954, 2.868, 16.406], [1.865, 2.822, 16.303], [2.212, 8.272, 21.842], [2.438, 5.294, 16.619], [5.755, 4.008, 18.175], [0.462, 5.691, 20.741], [7.468, 4.315, 22.221], [9.207, 9.532, 20.266], [9.238, 4.211, 18.103], [0.65, 6.713, 16.513], [0.464, 7.121, 22.268], [5.858, 4.251, 14.543], [7.458, 8.111, 18.426], [0.12, 3.147, 11.897], [4.004, 1.391, 16.481], [3.294, 1.885, 12.212], [3.975, 5.408, 18.681], [8.387, 8.484, 16.171], [7.588, 1.455, 14.859], [5.591, 7.91, 16.713], [7.414, 5.445, 18.534], [3.828, 5.494, 14.029]]}, "run_times": ["melt and quench of 2 cells with the learned potential PET-MAD, 64 runs (155 atoms): 1,972 to 4,486 s each on 4 vCPUs (AMD EPYC, Intel Xeon).", "r²SCAN relaxation in VASP, 128 runs (155 atoms): 1,279 to 12,850 s each on 16 vCPUs (AMD EPYC, Intel Xeon).", "HSE06 single point in VASP, 4 runs (155 atoms): 1,274 to 2,523 s each on 16 vCPUs (AMD EPYC, Intel Xeon)."]}